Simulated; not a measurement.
{"formula": "CsBaMnS4", "space_group": "P2_1/m", "property": "relaxed structure and formation energy", "method": {"name": "r²SCAN+rVV10", "program": "dft"}, "notes": ["A learned potential took the relaxation's first steps, and DFT finished it. No distortion of lower symmetry was looked for, except any that an order of spins or orbitals brings, so the crystal may be unstable against one.", "The hull is built from a list of measured and predicted phases of these elements, in the same method. Most of those were relaxed by a learned potential and then loosely by DFT, which in a few left the potential's cell as it was.", "In our tests the cohesive energies of 22 transition metals missed by 0.4 eV per atom on average, and a compound carries its elements' errors in proportion.", "A label such as S1 counts that element's sites, in the structure's order.", "Our list of phases has no other structure of this formula, so none was compared.", "Without a U, the gap in r²SCAN+rVV10 of a compound with moments on an open d shell can be several times too narrow.", "r²SCAN+rVV10 can choose the wrong magnetic order, or give one to a crystal that really has none."], "values": {"formation_energy_eV_per_atom": -1.372, "energy_above_hull_meV_per_atom": 61, "cohesive_energy_eV_per_atom": 4.05, "band_gap_eV": 0.71, "gap_is_direct": false, "least_direct_gap_eV": 0.82, "density_g_per_cm3": 3.74, "volume_Å3_per_atom": 28.78, "magnetic_order": "ferromagnetic", "kind_of_order_is_decided_in_this_method": true, "net_moment_μB_per_formula_unit": 2.0, "dimensions_of_bonding": 3, "is_polar": false, "nearest_neighbours_Å": {"Mn–S": 2.08, "Ba–S": 3.14, "Cs–S": 3.47}, "neighbours": {"Cs": "10 S at 3.47 to 4.06 Å and 1 Mn at 4.03 Å [1 more S at 4.54 Å]", "Ba": "9 S at 3.14 to 3.45 Å", "Mn": "4 S (1 at 2.08, 2 at 2.09 and 1 at 2.14 Å) [MnS₄ tetrahedron, angles 106 to 112°]", "S1": "1 Mn at 2.14 Å, 4 Ba (1 at 3.17, 1 at 3.36 and 2 at 3.45 Å) and 1 Cs at 3.64 Å", "S2": "1 Mn at 2.08 Å, 1 Ba at 3.14 Å and 3 Cs (2 at 3.47 and 1 at 3.69 Å)", "S3": "1 Mn at 2.09 Å, 2 Ba at 3.22 and 3.36 Å and 3 Cs (1 at 3.59, 1 at 3.73 and 1 at 4.06 Å)"}, "shortest_distances_of_other_pairs_Å": {"Ba–Mn": 3.53}, "lowest_mixture_of_other_formulas": [{"formula": "BaMnS3", "space_group": "Pnma", "share_of_atoms": 0.446, "formation_energy_eV_per_atom": -1.518, "structure_is_from": "OQMD"}, {"formula": "Cs2S3", "space_group": "Cmc2_1", "share_of_atoms": 0.312, "formation_energy_eV_per_atom": -1.021, "structure_is_from": "the Materials Project"}, {"formula": "Ba2MnS3", "space_group": "Pnma", "share_of_atoms": 0.161, "formation_energy_eV_per_atom": -2.046, "structure_is_from": "the Materials Project"}, {"formula": "Cs2Mn3S4", "space_group": "Ibam", "share_of_atoms": 0.08, "formation_energy_eV_per_atom": -1.342, "structure_is_from": "the Materials Project"}], "energy_above_that_mixture_meV_per_atom": 61}, "structure": {"cell": {"a": 6.478, "b": 6.774, "c": 9.806, "beta": 110.52}, "sites": [["Cs", "2e", 0.1522, 0.25, 0.4051], ["Ba", "2e", 0.2803, 0.25, 0.9749], ["Mn", "2e", 0.6582, 0.25, 0.7886], ["S", "2e", 0.8184, 0.25, 0.02], ["S", "2e", 0.881, 0.25, 0.6789], ["S", "4f", 0.4544, 0.0016, 0.739]], "relaxed_in": "r²SCAN+rVV10", "before_relaxation": {"source": "a calculated one from the Alexandria database", "space_group": "P2_1/m", "cell": {"a": 6.801, "b": 6.84, "c": 9.933, "beta": 107.53}, "sites": [["Cs", "2e", 0.2023, 0.25, 0.4266], ["Ba", "2e", 0.2721, 0.25, 0.967], ["Mn", "2e", 0.6816, 0.25, 0.8027], ["S", "2e", 0.8284, 0.25, 0.025], ["S", "2e", 0.8921, 0.25, 0.6853], ["S", "4f", 0.4863, 0.004, 0.7575]]}}, "notes_on_the_results": {"notes": ["Through its 9 S, Ba shares faces with 2 Ba and 1 Mn, edges with 2 Ba and 3 Mn, and corners with 4 Ba. Through its 4 S, Mn shares a face with 1 Ba, and edges with 3 Ba. That count leaves out Cs.", "The formation energy is relative to bcc Cs, bcc Ba, antiferromagnetic δ-Mn (lower in r²SCAN+rVV10 than its usual form) and orthorhombic S₈.", "The band gap is indirect, from a point near k = (0.5, 0.43, −0.5) to the zone-boundary point k = (0.5, 0, −0.5). Both edges of the gap belong to the majority spin. The least direct gap within one spin lies at the zone-boundary point k = (0.5, 0, −0.5). Here k is in the reciprocal axes of the conventional cell."], "on_the_method": {"known_error": "On compounds with a large volume per atom in our tests, it missed measured formation enthalpies by 0.06 eV per atom and volumes by 1.7% on average. Its competing phases and elements may have used any of our builds. Put on one zero, their energies agreed within 0.13 meV per atom in nine of ten, but about one magnetic run in fifty ended in another state."}}, "run_times": {"relaxation_and_ground_state": ["The learned potential PET-OMat, first guess at the structure, which DFT may not use (14 atoms): 11 s on 4 vCPUs (Intel Xeon).", "r²SCAN+rVV10 single point, 2 runs (14 atoms): 19 s (24 k-points, spin-polarised) and 20 s (54 k-points, light settings) on 4 vCPUs (Intel Xeon).", "r²SCAN+rVV10 single point, 27 runs (spin-polarised): from 7 s (14 atoms, 60 k-points, light settings) to 46 s (56 atoms, 24 k-points, light settings) on 16 vCPUs, summing to 7.6 min.", "r²SCAN+rVV10 relaxation, 2 runs (14 atoms, spin-polarised): 14 s (48 k-points, 6 steps) and 18 s (54 k-points, 2 steps) on 16 vCPUs (Intel Xeon).", "r²SCAN+rVV10 single point with band energies, 3 runs (14 atoms, 96 k-points, spin-polarised): from 18 s (bands at 34 k-points) to 41 s (bands at 121 k-points) on 16 vCPUs, summing to 88 s.", "Together these used 2.6 vCPU-hours."]}}